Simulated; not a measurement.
{"step": "the O vacancy + H₂ → 2 H on its cations", "site": "a vacancy of O", "place": "1.6 Å into the amorphous HfO₂ from interface 2, monolayer MoS₂ over amorphous HfO₂", "stack": "amorphous HfO₂ on monolayer MoS₂", "series": ["the reactions of one O vacancy (at O149, a vacancy of O) in a stack of amorphous HfO₂ on monolayer MoS₂, by the reagent"], "model": "The clean cell has 198 atoms and is 12.7 × 11.0 Å in the plane. It repeats 6 Å of monolayer MoS₂ and 13 Å of amorphous HfO₂, with no vacuum. The periodic stack alternates unstrained monolayer MoS₂ with amorphous HfO₂, whose outermost O atoms are 11 Å apart, across van der Waals gaps. One S atom has a weak bond of 2.9 Å to an exposed Hf. The oxide's faces have 2.9 hydroxyl groups per nm². The oxide was melted and quenched alone, between flat walls, on the learned potential NEP89, and then annealed on the learned potential PET-MAD, while a restraint kept the film from polarising along the normal. This one was chosen from 8 that r²SCAN+rVV10 relaxed, by their energies, gaps, built-in fields and odd coordinations. r²SCAN+rVV10 aged it by keeping whichever of 252 local disturbances lowered it without ordering the glass further, and relaxed its atoms and its period. It is one model of many possible local structures.", "method": "Plane-wave PAW DFT in our DFT code, with waves that fade out about a cutoff of 510 eV and end at 561, the one k-point (¼, ¼, ¼) and 0.01 eV of Gaussian smearing. A model of springs sketched routes for this step, with its possible partners and the sides from which they meet. PET-MAD and another learned potential followed those, and proposed 4 routes. The meta-GGA r²SCAN took a single point at each one's top, and relaxed the ends of the lowest 3, with all atoms free in a fixed lattice. It ran a climbing-image nudged elastic band of five inner images on 2 of them, and the one with about the lowest top is given, with a preference for the named bonds and for low ends. That path dipped under an end, so it was run again from the dip. The screened hybrid HSE06 then relaxed that route's ends and band again. The values in the double range-separated hybrid HISS are single points on HSE06's structures. The values in the GGA RPBE are single points on r²SCAN's structures. In this stack r²SCAN has rVV10 and HSE06 has D3(BJ), and the others have no dispersion. The periodic images of each stage's fitted dipole are removed by this study's own model of layered dielectrics. In the model that corrects for periodic images, the sheet has its bulk crystal's permittivities over one layer's spacing, and a further 0.6 Å of vacuum, with smoothed edges, parts it from the insulator on each side. That width was fitted to the far atoms' potentials in 58 charged states of such stacks with glasses, and in five with h-BN. Every functional's start, top and end were solved with a search for lower electronic states. This is one step at one site of one model, and another mechanism can be lower. The energies have no vibrations, tunnelling or temperature.", "known_errors": "Against 10 measured activation energies of H₂'s reaction with dangling bonds and of the H's loss, with zero-point terms, HSE06 was 0.35 eV off on average (16% of their size). That missed our marks, but beat predicting no change between like cases. The others' mean misses were: HISS 0.36 eV (17%), r²SCAN 0.39 eV (18%). At the Si and Ge of a channel, its barriers counted from H₂ in the gas were on average 0.33 eV too low (21%), and its energies to free an H atom 0.48 eV too high (18%). Some of the measured barriers count from H₂ dissolved in the oxide, which could move that first error by 0.1 eV (6%) either way. Those are all in Si, SiGe, SiC or SiO₂, and no other material's, passivant's or step's energy was checked. In 162 cases drawn at random, a wider search from another seed found a top over 0.1 eV lower in r²SCAN for 11, by up to 1.05 eV (65% of its barrier). In 124 cases, VASP's r²SCAN barrier on the same structures differed by 0.01 eV on average (0.9%).", "notes": ["In HSE06 O165 has left its own site at the start, and lies 0.5 Å from the vacancy's. So the vacancy has moved, and the energies that use the start include that move.", "In r²SCAN another route's start, with the reactants placed otherwise, lies 0.12 eV under this one's, so the barrier from there is that much higher.", "The two paths differ in whether Hf66–H199 changes, so some of the functionals' spread may come from that.", "In HSE06, HISS, r²SCAN and RPBE the start has two electrons in the stack's own bands, or on atoms further from the site. Its energy then may depend on this thin cell, so no barrier or reaction energy uses it.", "In HSE06 and HISS the top has an electron in the stack's own bands, or on atoms further from the site. Its energy then may depend on this thin cell, so no barrier or reaction energy uses it.", "In r²SCAN the top is lower with more unpaired spins than the path had, and has that state's energy, without a relaxation of its own."], "conventions": "The reaction energy is the end's less the start's. Each is this route's own local minimum, with the reactants or the products side by side, and their lowest form can lie well under it. Atoms keep their numbers in the clean stack, but for added ones and the site's own H, which follow those, and z runs across the layers. Each near atom is given in one periodic image, so a bond may cross the cell's edge. An IAO charge is an atom's charge in our DFT code's intrinsic atomic orbitals.", "bonds_in_HSE06": {"broken": ["Hf66–O165", "Hf66–H200", "Hf90–O147", "H199–H200"], "formed": ["Hf61–O165", "Hf66–H199", "Hf76–O147", "Hf82–O136", "Hf90–H199", "Hf90–H200"]}, "reverse_barrier_eV": {"r²SCAN": 0.63, "RPBE": 0.58}, "paths": {"HSE06": {"note": "These energies are of the electronic state that the band followed. With the atoms unmoved, the search for lower states lowered the top by 0.16 eV. Only the start, top and end were searched.", "distance_along_it_angstrom": [0.0, 1.49, 3.34, 5.1, 6.58, 8.05, 9.53], "uncorrected_energy_eV": [0.0], "lengths_angstrom": {"Hf61–O165": [3.81, 3.78, 3.72, 3.51, 3.02, 2.32, 2.27], "Hf66–O165": [2.33, 2.37, 2.46, 2.85, 3.42, 3.63, 3.62], "Hf66–H199": [2.39, 2.26, 2.48, 3.24, 3.44, 2.56, 2.04], "Hf66–H200": [2.35, 2.3, 2.54, 2.9, 3.32, 3.59, 4.3], "Hf68–H200": [3.79, 3.78, 3.96, 3.92, 3.53, 3.71, 4.11], "Hf76–O147": [3.38, 3.36, 3.31, 3.02, 2.41, 2.19, 2.18], "Hf82–O136": [3.13, 3.05, 2.94, 2.47, 2.28, 2.2, 2.21], "Hf90–O147": [2.27, 2.29, 2.3, 2.42, 2.66, 3.07, 3.12], "Hf90–H199": [4.44, 4.18, 3.46, 2.65, 2.3, 2.01, 2.06], "Hf90–H200": [4.46, 4.1, 3.11, 2.74, 2.28, 2.05, 1.91], "H199–H200": [0.75, 0.76, 0.75, 0.75, 0.76, 1.04, 2.32]}}, "r²SCAN": {"distance_along_it_angstrom": [0.0, 1.51, 3.02, 4.86, 6.11, 7.58, 9.1], "uncorrected_energy_eV": [0.0, 0.09, 0.24, 0.43, 0.5, 0.94, 0.21], "lengths_angstrom": {"Hf61–O165": [3.8, 3.71, 3.58, 3.47, 3.0, 2.31, 2.28], "Hf66–O165": [2.35, 2.47, 2.76, 2.86, 3.41, 3.63, 3.62], "Hf66–H199": [2.33, 2.22, 2.29, 3.41, 3.28, 2.48, 2.03], "Hf66–H200": [2.31, 2.28, 2.33, 3.01, 3.19, 3.53, 4.31], "Hf68–H200": [3.79, 3.76, 3.6, 3.89, 3.53, 3.69, 4.13], "Hf76–O147": [3.34, 3.22, 3.08, 3.0, 2.41, 2.19, 2.19], "Hf82–O136": [2.95, 2.54, 2.43, 2.41, 2.25, 2.18, 2.19], "Hf90–O147": [2.29, 2.38, 2.4, 2.43, 2.67, 3.08, 3.12], "Hf90–H199": [4.35, 4.04, 3.36, 2.51, 2.31, 2.01, 2.06], "Hf90–H200": [4.41, 3.9, 3.01, 2.55, 2.3, 2.04, 1.91], "H199–H200": [0.76, 0.76, 0.76, 0.75, 0.76, 1.07, 2.34]}}}, "hydrogen's_vibrations_in_r²SCAN": {"moving_atoms_with_all_others_held": ["H199", "H200"], "harmonic_modes_per_cm": {"start": [341, 379, 452, 685, 890, 4184], "top": ["698i", 466, 551, 924, 1246, 1416], "end": [550, 641, 722, 1200, 1262, 1406]}, "zero_point_energy_to_add_eV": {"barrier": {"H": -0.144, "D": -0.102}, "reverse_barrier": {"H": -0.073, "D": -0.052}, "reaction_energy": {"H": -0.071, "D": -0.05}}}, "rates": {"about": "Estimates as (kT/h) exp(−barrier/kT), with any zero-point term above, and with no entropy or tunnelling. They are for atoms that already lie as at that end, so the supply of a reactant isn't in them. A barrier under 0.15 eV has none, nor has a path with no top between its ends, or an end that is held or that lies over a dip. The isotope ratio is from the harmonic partition functions of the modes above. An error of 0.1 eV is a factor of 18 at 125 °C, and of 6 at 400 °C.", "reverse at 125 °C": {"log10_per_second": {"r²SCAN": 5.9, "RPBE": 6.5}, "spread_in_decades": 0.6, "rate_over_that_with_D_for_every_moving_H": 1.9}, "reverse at 400 °C": {"log10_per_second": {"r²SCAN": 9.0, "RPBE": 9.4}, "spread_in_decades": 0.4, "rate_over_that_with_D_for_every_moving_H": 1.6}}, "electrons_in_HSE06": {"gap of monolayer MoS₂, eV": 2.12, "start": {"iao_charges": {"H199": 0.02, "H200": 0.04, "Hf90": 1.56, "Hf66": 1.51, "Hf68": 1.54}, "hirshfeld_spins": {"Mo29": 0.28, "Mo42": 0.15, "Mo41": -0.13, "Mo48": -0.12}}, "top": {"iao_charges": {"H199": -0.09, "H200": -0.05, "Hf90": 1.33, "Hf66": 1.44, "Hf68": 1.49}, "hirshfeld_spins": {"Hf90": -0.24, "Mo29": 0.17, "H200": -0.16, "Hf66": -0.14}}, "end": {"iao_charges": {"H199": -0.31, "H200": -0.35, "Hf90": 1.34, "Hf66": 1.43, "Hf68": 1.49}, "localised orbitals over the valence edge of monolayer MoS₂": [{"eV": 0.67, "spin": "both", "filling": 1.0, "largest_shares": {"H200": 0.4, "S5": 0.07, "Hf90": 0.06}}]}}, "ends_in_HSE06": {"start": [{"atom": "H199", "bonds_angstrom": {"H200": 0.755}}, {"atom": "H200", "bonds_angstrom": {"H199": 0.755, "Hf66": 2.347}, "bond_angles_degrees": [83.9]}, {"atom": "Hf90", "bonds_angstrom": {"O165": 2.013, "O140": 2.019, "O123": 2.049, "O133": 2.114, "O158": 2.148, "O147": 2.269}}, {"atom": "Hf66", "bonds_angstrom": {"O119": 2.083, "O135": 2.086, "O146": 2.127, "O133": 2.133, "O154": 2.168, "O184": 2.252, "O165": 2.335, "H200": 2.347}}, {"atom": "Hf68", "bonds_angstrom": {"O125": 1.994, "O165": 2.053, "O177": 2.087, "O103": 2.114, "O184": 2.171, "O146": 2.184}}], "end": [{"atom": "H199", "bonds_angstrom": {"Hf66": 2.038, "Hf90": 2.061}, "bond_angles_degrees": [111.1]}, {"atom": "H200", "bonds_angstrom": {"Hf90": 1.906}}, {"atom": "Hf90", "bonds_angstrom": {"H200": 1.906, "O140": 2.02, "O165": 2.041, "H199": 2.061, "O158": 2.135, "O133": 2.149, "O123": 2.258}}, {"atom": "Hf66", "bonds_angstrom": {"H199": 2.038, "O135": 2.049, "O146": 2.084, "O119": 2.091, "O133": 2.143, "O154": 2.148, "O184": 2.299}}, {"atom": "Hf68", "bonds_angstrom": {"O165": 1.979, "O125": 2.029, "O177": 2.096, "O146": 2.111, "O103": 2.121, "O184": 2.138}}]}, "near_atoms_in_HSE06_angstrom": {"start": {"H200": [0.0, -3.19, -0.36], "H199": [0.76, -3.13, -0.33], "Hf90": [0.23, 0.94, -2.02], "S5": [-1.29, 1.04, 1.92], "O165": [-0.81, -0.68, -1.45], "S3": [0.28, -1.66, 1.93], "S11": [1.86, 1.04, 1.92], "O158": [2.26, 0.85, -1.31], "O140": [0.87, 2.8, -1.52], "O133": [1.2, -0.6, -3.09], "Hf66": [0.26, -2.44, -2.56], "O146": [-1.62, -3.13, -1.85], "Hf68": [-2.6, -1.23, -2.29], "Hf57": [3.23, -0.72, -2.18], "S14": [0.3, 3.79, 1.87], "O154": [2.34, -2.62, -2.01], "O123": [-0.05, 1.31, -4.01], "O147": [-1.79, 1.93, -2.3], "O184": [-1.25, -1.51, -3.96], "O125": [-3.98, -2.04, -1.09], "Hf61": [-2.08, 1.51, -4.3], "Hf76": [0.2, 4.63, -1.94], "Hf91": [0.37, -0.63, -5.15], "O177": [-3.41, 0.06, -3.72], "S16": [-1.29, -4.43, 1.86], "O135": [0.73, -4.46, -2.68], "S28": [1.88, -4.42, 1.88], "O119": [0.79, -2.65, -4.57], "Hf82": [-3.46, -4.06, -1.91], "O103": [-3.5, -2.72, -3.48], "O136": [-1.59, 4.52, -1.21], "Hf64": [-2.48, -2.83, -5.18], "Hf55": [0.65, -4.72, -4.89]}, "top, those over 0.1 Å from the start": {"H200": [0.0, 0.0, 0.0], "H199": [0.21, -0.77, -0.66], "Hf90": [0.38, 0.86, -1.82], "S5": [-1.24, 0.83, 1.82], "O165": [-1.61, 0.54, -2.0], "S3": [0.27, -1.89, 1.92], "S11": [1.84, 0.84, 1.89], "O158": [2.43, 0.85, -1.25], "O146": [-1.51, -2.78, -1.7], "Hf68": [-2.63, -1.13, -2.37], "S14": [0.28, 3.6, 1.86], "O123": [0.04, 1.42, -3.87], "O147": [-1.61, 3.1, -2.48], "Hf61": [-1.99, 1.63, -4.01], "Hf76": [-0.04, 4.54, -1.97], "O177": [-3.42, 0.15, -3.83], "S16": [-1.29, -4.62, 1.87], "S28": [1.88, -4.62, 1.88], "Hf82": [-3.32, -4.0, -1.89], "O136": [-1.89, 5.38, -1.43]}, "end, those over 0.1 Å from the start": {"H200": [0.0, 0.9, 0.11], "H199": [0.31, -1.1, -1.03], "Hf90": [0.43, 0.82, -1.75], "S5": [-1.45, 0.83, 1.91], "O165": [-1.57, 0.54, -2.05], "S3": [0.14, -1.89, 1.91], "S11": [1.74, 0.83, 1.9], "O158": [2.5, 0.83, -1.24], "O133": [1.3, -0.6, -3.1], "Hf66": [0.38, -2.46, -2.55], "O146": [-1.5, -2.82, -1.73], "Hf68": [-2.58, -1.13, -2.37], "S14": [0.16, 3.59, 1.87], "O154": [2.44, -2.67, -1.98], "O123": [0.09, 1.41, -3.9], "O147": [-1.57, 3.11, -2.5], "Hf61": [-1.94, 1.62, -4.01], "Hf76": [0.01, 4.54, -1.99], "Hf91": [0.42, -0.56, -5.07], "O177": [-3.39, 0.14, -3.83], "S16": [-1.43, -4.62, 1.88], "S28": [1.75, -4.63, 1.88], "Hf82": [-3.27, -4.01, -1.9], "O136": [-1.84, 5.37, -1.43]}}, "other_routes_in_r²SCAN": ["Its start relaxed to quite another structure.", "Its top lies 0.38 eV over the given one's."], "run_times": ["r²SCAN relaxation in our DFT code (198 atoms): 98 s on 16 vCPUs (AMD EPYC).", "r²SCAN single point with a search for lower states in our DFT code (198 atoms): 454 s on 16 vCPUs (AMD EPYC).", "sketches of the reaction's routes from a model of springs: 4 s on 2 vCPUs (AMD EPYC).", "searches for saddles and their ends with a learned potential, and not DFT (199 atoms): 83 s on one shared H100.", "r²SCAN single point in our DFT code, 4 runs (199 atoms): 54 to 95 s each on 16 vCPUs (AMD EPYC, Intel Xeon, Intel Xeon 6975P-C).", "r²SCAN relaxation of a reaction's end in our DFT code, 8 runs (199 atoms): 211 to 761 s each on 16 vCPUs (AMD EPYC, Intel Xeon).", "search of the reaction's routes with the learned potential PET-MAD (199 atoms): 945 s on 16 vCPUs (AMD EPYC).", "r²SCAN elastic band in our DFT code, 2 runs (199 atoms): 3,152 to 11,735 s each on 16 vCPUs (Intel Xeon).", "r²SCAN relaxation of a reaction's end in our DFT code, 3 runs (197 to 199 atoms): 11 to 21 s each on one H100.", "r²SCAN elastic band in our DFT code (199 atoms): 76 s on one H100.", "r²SCAN single point with a search for lower states in our DFT code, 4 runs (197 to 199 atoms): 24 to 59 s each on one H100.", "HSE06 relaxation in our DFT code (198 atoms): 648 s on 16 vCPUs (AMD EPYC).", "HSE06 single point with a search for lower states in our DFT code (198 atoms): 58 s on one H200.", "HSE06 relaxation of a reaction's end in our DFT code, 3 runs (197 to 199 atoms): 23 to 46 s each on one H100.", "HSE06 elastic band in our DFT code (199 atoms): 263 s on one H100.", "HSE06 single point with a search for lower states in our DFT code, 4 runs (197 to 199 atoms): 58 to 240 s each on one H100.", "HISS single point with a search for lower states in our DFT code, 5 runs (197 to 199 atoms): 80 to 517 s each on one H100.", "RPBE single point with a search for lower states in our DFT code, 4 runs (197 to 199 atoms): 12 to 18 s each on one H100.", "RPBE single point with a search for lower states in our DFT code (198 atoms): 147 s on 16 vCPUs (AMD EPYC).", "r²SCAN displacements of hydrogen in our DFT code, 3 runs (199 atoms): 556 to 711 s each on 16 vCPUs (AMD EPYC 9755, Intel Xeon 6975P-C)."]}